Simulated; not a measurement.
{"formula": "ZrTiPdCu", "space_group": "P4mm", "property": "Bader charges", "method": {"name": "r²SCAN, with Bader's analysis of the density", "program": "our DFT code", "known_error": "In our tests on over 100 crystals, our DFT code's and VASP's mean charges of an element differed by 0.01 e in the median, and by about 0.3 e at most, in perchlorates, where our DFT code's match a calculation with all the electrons."}, "notes": ["A Bader charge is not an oxidation state: in a salt it's usually smaller, and in an alloy it also counts how the atoms share the space.", "Our own script averages the atoms' charges, and gives any maximum of the density on a bond between two like atoms of a non-metal or metalloid to those atoms.", "Electrons between the atoms, as in an electride, count as an atom's unless the density has a maximum there."], "structure": {"cell": {"a": 3.237, "c": 6.266}, "sites": [["Zr", "1a", 0, 0, 0], ["Ti", "1b", 0.5, 0.5, 0.3048], ["Pd", "1a", 0, 0, 0.5249], ["Cu", "1b", 0.5, 0.5, 0.7477]], "relaxed_in": "r²SCAN", "starting_structure": "a calculated one from the Alexandria database"}, "values": {"mean_charges_e": {"Zr": 0.64, "Ti": 0.99, "Pd": -1.07, "Cu": -0.56}, "mean_basin_volumes_Å3": {"Zr": 18.3, "Ti": 12.4, "Pd": 19.7, "Cu": 15.3}}, "ground_state": {"method": "r²SCAN", "program": "our DFT code", "energy_above_hull_meV_per_atom": 49, "magnetic_order": "none"}, "run_times": {"this_property": ["Our DFT code, r²SCAN single point with Bader charges (4 atoms, 3,150 k-points): 24 s on 4 vCPUs (AMD EPYC)."]}}